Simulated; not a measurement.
{"formula": "NaLaGa4S8", "space_group": "Fddd", "property": "point defect", "of": {"defect": "Ga vacancy", "site": ["Ga", "32h", 0.0855, 0.3047, 0.2501]}, "method": {"name": "HSE06 supercell at one k-point, with the atoms held where r²SCAN left them after a search in PBEsol, and corrected for its size", "program": "VASP 6.6.1, with our DFT code for the band gap and the permittivities, and pydefect 0.10.1 for the correction"}, "notes": ["At a charge of −1 or above, the vacancy's holes can bond the anions around it in many ways. So further starting structures brought those anions together, or moved one towards the empty site. The most promising new structures, if any, were also relaxed in r²SCAN, and count where it finds them clearly lower. A still lower one isn't ruled out. Much of the conduction-band bottom lies on La, whose 4f levels r²SCAN misplaces, so the defect's levels are less sure than usual.", "Only the nearest neighbours are listed, so longer bonds may be left out.", "The remaining notes are on the crystal's structure and ground state.", "The gap in r²SCAN is typically 20 to 30% too narrow, by our tests."], "caution": "Some of these results are doubtful; see the notes after them.", "values": {"host_band_gap_eV": 3.22, "stable_charges": [3, 1, -1, -3], "transition_levels": [{"charges": "+3/+1", "above_valence_band_eV": 0.64, "below_conduction_band_eV": 2.59}, {"charges": "+1/-1", "above_valence_band_eV": 1.69, "below_conduction_band_eV": 1.53}, {"charges": "-1/-3", "above_valence_band_eV": 2.14, "below_conduction_band_eV": 1.08}]}, "structure": {"origin_choice": 2, "cell": {"a": 12.205, "b": 20.365, "c": 20.518}, "sites": [["Na", "16g", 0.125, 0.125, 0.3719], ["La", "8a", 0.125, 0.125, 0.125], ["La", "8b", 0.125, 0.125, 0.625], ["Ga", "32h", 0.0855, 0.3047, 0.2501], ["Ga", "32h", 0.1244, 0.2612, 0.7522], ["S", "32h", 0.0034, 0.3438, 0.4974], ["S", "32h", 0.0022, 0.0016, 0.0838], ["S", "32h", 0.0042, 0.0019, 0.5834], ["S", "32h", 0.0149, 0.0802, 0.751]], "relaxed_in": "r²SCAN", "starting_structure": "a calculated one from the Materials Project"}, "ground_state": {"method": "r²SCAN", "program": "our DFT code", "energy_above_hull_meV_per_atom": 0, "magnetic_order": "none"}, "notes_on_the_results": {"notes": ["Charges from +3 to −3 were calculated, in a supercell of 56 atoms whose images lie 11.9 Å apart. There, at one mean-value k-point, away from Γ, VASP relaxed 55 defect structures with PBEsol, and then, with r²SCAN, the best at each charge that the defect held. A relaxation stops, often at its first step in the second functional, once it is predicted to gain under 4 meV more in the first or 8 meV in the second, and that gain is counted. One that runs out of steps may have up to 50 meV left. The size correction (after Kumagai and Oba) uses a static permittivity of 9.1 to 11.0 by axis. Of two sites it is on the one that is lowest at a charge of −3, by 0.06 eV in PBEsol. Its other charges were started only there, and on another site its levels may differ.", "VASP then ran HSE06 on seven of the defect's structures and on the perfect cell, with the atoms held. Those are the states that were stable in r²SCAN or might become so, and the hybrid hasn't tested any other charge. The valence-band top is the perfect cell's highest level, moved by r²SCAN's step from its k-point to the true top, and the gap of 3.2 eV is HSE06's by our DFT code.", "As the Fermi level rises through the gap, the defect's charge goes from +3 to +1, then −1, then −3. (+3/+1) lies 0.64 eV above the valence-band top and 2.59 eV below the conduction-band bottom. It takes more than one electron at once (negative U), and there the charge +2 lies 0.27 eV higher. (+1/−1) lies 1.69 eV above the valence-band top and 1.53 eV below the conduction-band bottom. It takes more than one electron at once (negative U), and there the charge 0 lies 0.20 eV higher. (−1/−3) lies 2.14 eV above the valence-band top and 1.08 eV below the conduction-band bottom. It takes more than one electron at once (negative U), and there the charge −2 lies 0.18 eV higher.", "Counting from the valence-band top, the study from r²SCAN's energies, in the same gap, has (+3/+1) at 0.55 eV; (+1/−1) at 1.62 eV; (−1/−3) at 2.02 eV.", "At a charge of −3, its 4 nearest S (at first 2.25 to 2.30 Å away) move by up to 0.4 Å outwards. At a charge of −1, one S atom nearby moves 1.1 Å towards the site, and then has 1 S at 2.09 Å. At a charge of +1, one S atom nearby moves 2.1 Å, into the empty site, and then has 2 S at 2.04 to 2.12 Å. At a charge of +3, one S atom nearby moves 2.0 Å, into the empty site, and then has 2 S at 2.06 to 2.11 Å, and 5 atoms have between them formed 3 S–S bonds of 2.06 to 2.11 Å.", "HSE06 often makes so wide a gap too narrow, by a few tenths of an eV or, in the widest, by over 2 eV, so levels may lie further from one edge or both than is given, and one just inside the true gap may be missed."], "on_the_method": {"known_error": "This sort of defect wasn't checked systematically, but donors' levels deeper than 0.1 eV were 0.3 eV from measured ones on average, and anion vacancies' 0.5 eV."}}, "run_times": {"this_property": ["Our DFT code, r²SCAN single point (56 atoms, 2×2×2 k-mesh): 27 s on 4 vCPUs (AMD EPYC).", "Our DFT code, HSE06 single point (56 atoms, 4 k-points): 2.7 min on 32 vCPUs (Intel Xeon).", "Our DFT code, r²SCAN single point with band energies (56 atoms, 3×3×3 k-mesh, bands at 4 k-points): 14 s on 16 vCPUs (AMD EPYC).", "Our DFT code, r²SCAN DFPT Γ-point phonons, permittivity and Born charges with their ground state (56 atoms, 16 k-points, further k-points of its own for the field's response): 8.1 min on 16 vCPUs (AMD EPYC).", "pydefect, finite-size charge corrections, 66 runs: 2 to 4 s each on 4 vCPUs, summing to 2.8 min.", "Its runs, timed or not, include those on the perfect crystal, and the semilocal search for the defect's structures."]}}